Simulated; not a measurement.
{"formula": "SnTaS2", "space_group": "P6_3/mmc", "property": "phonon-limited electrical resistivity", "method": {"name": "An attempt at harmonic phonons and their coupling to the electrons by linear response in r²SCAN, without spin–orbit coupling", "program": "dft", "known_error": "In our tests, several metals that have been made had an imaginary phonon in PBEsol, and of the 48 that didn't, three had one in r²SCAN."}, "structure": {"cell": {"a": 3.328, "c": 17.516}, "sites": [["Sn", "2a", 0, 0, 0], ["Ta", "2c", "1/3", "2/3", 0.25], ["S", "4e", 0, 0, 0.1615]], "relaxed_in": "r²SCAN", "starting_structure": "a measured one from the Crystallography Open Database"}, "values": {"resistivity_300K_microohm_cm": null}, "ground_state": {"method": "r²SCAN", "program": "dft", "energy_above_hull_meV_per_atom": 2, "magnetic_order": "none"}, "notes_on_the_results": {"notes": ["No value is given. In r²SCAN it has an imaginary harmonic phonon, of 2.7i meV at q = (0.5, 0, 0) in the reciprocal axes of the cell that is given. The crystal may distort, or be held by its atoms' own motion, or the functional may be wrong. A mode this small can also come from too few k-points. Over the two modes of that frequency, Sn has 100% of the atoms' mean square displacement. That displacement is 100% in the plane of a and b. Of the mean square motion between Sn and its nearest neighbours (S), nearly all is across the bonds. For the linear response, the crystal was first relaxed again in r²SCAN, where its volume is 0.1% larger. Spin–orbit coupling is left out, which may matter with Ta.", "The remaining notes are on the crystal's structure and ground state.", "Spin–orbit coupling takes the ground state's density of states at the Fermi level from 0.25 to 0.31 per eV per atom."]}, "run_times": {"this_property": ["r²SCAN single point, 2 runs (8 atoms): 7 s (98 k-points) and 16 s (675 k-points) on 4 vCPUs (Intel Xeon).", "r²SCAN relaxation (8 atoms, 363 k-points, 5 steps): 20 s on 4 vCPUs (Intel Xeon).", "r²SCAN DFPT electron–phonon coupling with its ground state, Boltzmann resistivity and Eliashberg equations, stopped early after an imaginary phonon (8 atoms, 128 k-points, 16-point q-mesh): 2.0 min on 16 vCPUs (Intel Xeon).", "Together these used 35 vCPU-minutes."]}}